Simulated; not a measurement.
{"material": "amorphous SiO₂/largely crystalline HfO₂ with an oxide layer of Be, at 3.6×10¹⁴ cations/cm²", "family": "thinner and thicker dipole layers between amorphous silica and largely crystalline hafnia", "design": {"dopant": "Be", "codopant": null, "share": 50, "cations": 4}, "added_cations_1e14_per_cm2": {"Be": 3.63}, "method": "Learned potentials made this structure. NEP89 quenched the two films, and PET-MAD relaxed them, and then, with every mass set to 25 u, melted the middle of the stack at 5000 K, held it at 3200 K for 4.5 ps, cooled it to 1400 K in 9 ps and then to 100 K, and relaxed it. r²SCAN at 500 eV (PAW, Γ point, dipole correction) then relaxed it for up to 12 steps, towards 0.12 eV/Å. Atoms tagged 0 stayed where the potentials put them, and those tagged 2 moved as one body. The undoped stacks' and crystalline oxides' values were calculated beforehand in the DFT code, with the same PAW files. A threshold shift is the vacuum step of a blank, which is the same stack with a layer of HfO₂, less this stack's. The blank's layer has as many cations as this one. What HSE06 adds to the blank is taken from a blank with eight. No cell was tested for whether bonds still join the silica to the hafnia.", "check_against_measurements": "At this dose the method failed its check. With La, Al and Y, mean shifts from the blank were 0.165 V off, where predicting no shift gives 0.166, though the three came out in the measured order. From the stack with no layer, which wasn't the check's zero, they were 0.05 V off. The measured values were interpolated or scaled from other doses, and the other elements and quantities are unchecked at this one. No measured shift was compared for Be.", "limits": "There is no silicon channel, gate metal or fixed charge, and the layer was put at the interface by hand. The potentials have no explicit long-range electrostatics. PET-MAD's energies favour large dipoles more than r²SCAN's do, so it probably exaggerates differences between layers. The slab's free faces can set its gap. The melt's height is fixed by an assumed volume for each oxide, which the added thickness mostly repeats.", "note": "This is one small glass. Its step scatters from glass to glass by 0.6 to 1.2 V, depending on the layer, so only the mean of many is a prediction. A state's shares are as the DFT code divides it among the atoms, and another division would give other shares.", "zero_of_the_shifts": "The blank only adds HfO₂ to HfO₂, which should shift nothing, yet its vacuum step lies 0.21 ± 0.05 V from that of the stack with no layer, for an unknown cause. So the zero of these shifts is unsure by about that much, and those from the blank were mostly more negative than the measured ones.", "threshold_shift_of_all_cells_V": {"mean": 0.007, "standard_error": 0.064, "cells": 128, "mean_from_the_stack_with_no_layer": 0.22}, "r2SCAN": {"vacuum_step_hafnia_less_silica_eV": -1.189, "slab_gap_eV": 3.85, "highest_filled_state_shares": {"O": 0.96, "Si": 0.0, "Hf": 0.04, "Be": 0.0}, "lowest_empty_state_shares": {"O": 0.43, "Si": 0.01, "Hf": 0.56, "Be": 0.0}, "threshold_shift_V": -0.233, "largest_force_left_eV_per_angstrom": 0.117, "dopants": {"Be": {"effective_coordination_number": 3.08, "oxygen_bond_angstrom": 1.574, "share_of_its_oxygens_on_Si": 0.82, "share_of_its_oxygens_on_Hf": 0.36}}, "Si_O_Si_bridges": 39, "oxygens_on_one_Si": 18, "O_O_bonds": 0}, "HSE06_on_that_structure": {"vacuum_step_hafnia_less_silica_eV": -1.252, "slab_gap_eV": 4.926}, "structure_from_the_learned_potentials": {"cell_angstrom": [10.5, 10.5, 27.0], "elements": "O Si Si Si O O O Si O O O O O O O Si O O Si Si O O Si O O Si O O Si O Si O Si O Si O O O Si O O O O O Si Si O O O Si O O O O Si O O Si O O O O O Si O Si O Si Si Si O O O O Hf O O O Hf Hf O Hf O Hf Hf O O Hf O O O O Hf O O O O Hf Hf O O O Hf O O Hf O O O O Hf O Hf Hf O O Hf Hf Hf O O O O O O O O O Hf O O Hf Hf Hf Hf O O O O Hf O O O O Be O Be O O O Be Be", "tags": "00010101100101010011101101110001011110000001000010010101011110101100010112121211111222221212111212222222112122211212121121221211112122121122211111111111", "positions_angstrom": [[7.743, 0.365, 5.554], [9.655, 6.299, 8.173], [7.18, 1.645, 6.429], [8.268, 6.67, 10.992], [1.966, 5.513, 5.756], [2.768, 3.708, 9.751], [10.245, 7.582, 7.388], [2.063, 9.257, 10.362], [0.624, 10.038, 10.557], [6.762, 8.245, 5.359], [7.498, 1.3, 8.007], [9.635, 1.744, 10.375], [8.402, 5.485, 7.522], [5.881, 9.928, 11.888], [0.429, 5.288, 8.094], [8.551, 1.784, 11.586], [3.124, 0.401, 6.78], [3.268, 7.054, 7.518], [1.352, 7.373, 12.715], [2.993, 2.728, 11.037], [6.856, 6.108, 10.604], [9.973, 4.476, 5.802], [5.32, 5.652, 10.909], [4.831, 6.142, 12.385], [5.882, 6.712, 7.347], [1.888, 4.493, 13.344], [8.119, 8.159, 11.76], [7.533, 9.919, 9.958], [1.796, 0.036, 7.65], [5.55, 1.588, 6.23], [4.544, 6.226, 8.105], [1.744, 7.87, 11.226], [3.195, 3.532, 8.197], [9.263, 6.671, 9.725], [4.675, 2.109, 14.652], [9.101, 2.881, 12.713], [0.77, 3.738, 14.258], [1.057, 1.199, 8.545], [6.973, 10.341, 8.556], [4.412, 6.795, 5.22], [4.245, 4.676, 7.722], [9.366, 8.758, 5.368], [4.045, 2.17, 8.305], [5.24, 4.085, 10.817], [7.913, 9.271, 5.948], [8.308, 4.665, 6.125], [7.144, 5.593, 5.321], [2.264, 9.379, 8.696], [4.367, 1.786, 11.238], [2.872, 6.86, 5.94], [5.365, 10.351, 8.198], [4.535, 6.412, 9.705], [7.734, 9.245, 7.597], [3.343, 9.864, 11.055], [6.051, 6.814, 5.735], [1.688, 1.788, 11.056], [7.751, 3.126, 6.099], [7.395, 9.694, 11.538], [10.455, 8.066, 13.302], [6.007, 9.688, 15.98], [1.204, 5.751, 12.596], [1.903, 3.441, 7.185], [8.811, 5.912, 12.381], [0.908, 4.65, 6.662], [2.796, 3.62, 12.373], [4.757, 9.669, 14.928], [0.64, 10.018, 6.679], [0.274, 8.526, 6.188], [4.538, 0.976, 7.347], [0.586, 1.094, 10.109], [1.712, 7.989, 5.55], [8.483, 0.226, 12.22], [8.386, 0.716, 14.791], [2.22, 5.901, 19.959], [7.327, 0.619, 16.623], [10.193, 2.406, 19.752], [8.578, 6.395, 16.882], [2.221, 9.402, 19.962], [4.439, 2.19, 17.83], [1.834, 4.011, 16.208], [5.572, 2.016, 16.08], [10.329, 6.034, 17.686], [2.947, 4.946, 14.533], [3.686, 9.4, 21.359], [6.351, 0.658, 20.257], [7.466, 2.409, 19.96], [4.938, 5.907, 19.775], [6.351, 7.656, 20.258], [3.106, 2.254, 15.084], [4.981, 0.654, 21.732], [3.679, 6.864, 16.422], [7.796, 4.158, 21.776], [7.318, 7.764, 16.273], [6.149, 4.194, 17.793], [0.889, 4.357, 17.993], [7.463, 9.407, 19.962], [0.706, 9.414, 15.978], [3.686, 2.4, 21.359], [8.943, 2.406, 21.34], [10.235, 7.656, 21.707], [7.795, 0.659, 21.775], [10.192, 5.905, 19.752], [3.685, 5.901, 21.357], [4.938, 9.406, 19.776], [0.365, 0.755, 14.278], [9.613, 9.618, 14.724], [2.538, 7.65, 21.775], [4.798, 0.59, 14.073], [2.538, 4.151, 21.775], [4.982, 7.652, 21.732], [1.106, 0.651, 20.24], [5.527, 3.384, 14.14], [1.947, 7.774, 16.1], [1.106, 4.151, 20.237], [8.495, 9.426, 16.641], [2.538, 0.65, 21.78], [9.636, 2.411, 14.807], [8.943, 5.905, 21.34], [4.366, 6.459, 14.233], [3.604, 4.034, 17.278], [10.236, 4.152, 21.708], [8.185, 2.533, 16.419], [10.234, 0.656, 21.708], [4.982, 4.154, 21.733], [6.171, 7.391, 17.955], [4.939, 2.408, 19.776], [6.142, 0.912, 18.189], [3.263, 9.623, 15.612], [1.83, 0.709, 15.809], [1.088, 7.55, 17.993], [2.221, 2.4, 19.961], [4.939, 5.838, 17.648], [1.106, 7.652, 20.237], [8.942, 9.405, 21.34], [6.804, 3.912, 15.735], [7.465, 5.906, 19.96], [0.962, 5.969, 15.961], [0.627, 2.307, 16.305], [7.796, 7.655, 21.774], [6.351, 4.156, 20.258], [10.191, 9.406, 19.752], [8.398, 4.274, 14.572], [5.059, 8.297, 14.176], [8.257, 8.016, 14.44], [8.948, 7.423, 13.167], [2.867, 1.099, 17.543], [5.692, 2.688, 11.07], [2.428, 7.548, 13.973], [5.955, 5.886, 15.626], [7.1, 2.189, 11.126], [4.562, 0.13, 11.434], [8.751, 4.442, 13.068]]}, "structure_after_r2SCAN": {"cell_angstrom": [10.5, 10.5, 27.0], "elements": "O Si Si Si O O O Si O O O O O O O Si O O Si Si O O Si O O Si O O Si O Si O Si O Si O O O Si O O O O O Si Si O O O Si O O O O Si O O Si O O O O O Si O Si O Si Si Si O O O O Hf O O O Hf Hf O Hf O Hf Hf O O Hf O O O O Hf O O O O Hf Hf O O O Hf O O Hf O O O O Hf O Hf Hf O O Hf Hf Hf O O O O O O O O O Hf O O Hf Hf Hf Hf O O O O Hf O O O O Be O Be O O O Be Be", "tags": "00010101100101010011101101110001011110000001000010010101011110101100010112121211111222221212111212222222112122211212121121221211112122121122211111111111", "positions_angstrom": [[7.743, 0.365, 5.554], [9.655, 6.299, 8.173], [7.18, 1.645, 6.429], [8.305, 6.837, 10.97], [1.966, 5.513, 5.756], [2.8, 3.794, 9.74], [10.245, 7.582, 7.388], [2.133, 9.379, 10.35], [0.694, 10.149, 10.609], [6.762, 8.245, 5.359], [7.498, 1.3, 8.007], [9.678, 1.855, 10.382], [8.402, 5.485, 7.522], [5.931, 10.112, 11.886], [0.429, 5.288, 8.094], [8.597, 1.96, 11.591], [3.124, 0.401, 6.78], [3.268, 7.054, 7.518], [1.408, 7.589, 12.663], [3.011, 2.856, 11.048], [6.884, 6.299, 10.589], [9.973, 4.476, 5.802], [5.364, 5.805, 10.901], [4.879, 6.368, 12.344], [5.882, 6.712, 7.347], [1.965, 4.742, 13.296], [8.173, 8.336, 11.719], [7.591, 10.023, 9.955], [1.796, 0.036, 7.65], [5.55, 1.588, 6.23], [4.544, 6.226, 8.105], [1.857, 7.993, 11.174], [3.195, 3.532, 8.197], [9.293, 6.739, 9.705], [4.747, 2.463, 14.57], [9.122, 3.119, 12.662], [0.824, 4.054, 14.224], [1.057, 1.199, 8.545], [6.973, 10.341, 8.556], [4.412, 6.795, 5.22], [4.245, 4.676, 7.722], [9.366, 8.758, 5.368], [4.045, 2.17, 8.305], [5.327, 4.24, 10.835], [7.913, 9.271, 5.948], [8.308, 4.665, 6.125], [7.144, 5.593, 5.321], [2.264, 9.379, 8.696], [4.401, 1.949, 11.247], [2.872, 6.86, 5.94], [5.365, 10.351, 8.198], [4.539, 6.494, 9.687], [7.734, 9.245, 7.597], [3.408, 10.042, 11.0], [6.051, 6.814, 5.735], [1.707, 1.923, 11.061], [7.751, 3.126, 6.099], [7.441, 9.864, 11.536], [10.52, 8.305, 13.206], [6.066, 10.085, 15.891], [1.27, 5.973, 12.536], [1.903, 3.441, 7.185], [8.871, 6.13, 12.356], [0.908, 4.65, 6.662], [2.831, 3.796, 12.353], [4.827, 10.032, 14.833], [0.64, 10.018, 6.679], [0.274, 8.526, 6.188], [4.538, 0.976, 7.347], [0.623, 1.188, 10.121], [1.712, 7.989, 5.55], [8.543, 0.385, 12.244], [8.423, 1.105, 14.734], [2.295, 6.379, 19.847], [7.396, 0.984, 16.568], [10.268, 2.884, 19.64], [8.639, 6.798, 16.782], [2.296, 9.879, 19.85], [4.474, 2.562, 17.746], [1.889, 4.389, 16.165], [5.622, 2.39, 16.006], [10.4, 6.478, 17.584], [3.019, 5.246, 14.464], [3.761, 9.878, 21.247], [6.426, 1.135, 20.145], [7.541, 2.886, 19.848], [5.013, 6.384, 19.663], [6.426, 8.133, 20.146], [3.177, 2.574, 15.011], [5.056, 1.132, 21.62], [3.733, 7.227, 16.33], [7.872, 4.635, 21.664], [7.371, 8.146, 16.152], [6.234, 4.627, 17.72], [0.951, 4.794, 17.915], [7.538, 9.885, 19.85], [0.751, 9.765, 15.811], [3.761, 2.878, 21.247], [9.018, 2.883, 21.228], [10.31, 8.134, 21.595], [7.87, 1.136, 21.663], [10.267, 6.382, 19.64], [3.76, 6.378, 21.245], [5.013, 9.884, 19.664], [0.401, 1.147, 14.204], [9.637, 9.995, 14.581], [2.613, 8.128, 21.664], [4.892, 0.948, 13.976], [2.613, 4.628, 21.663], [5.057, 8.13, 21.62], [1.182, 1.128, 20.128], [5.609, 3.731, 14.057], [2.018, 8.155, 15.988], [1.181, 4.628, 20.125], [8.558, 9.787, 16.519], [2.613, 1.128, 21.668], [9.688, 2.768, 14.796], [9.018, 6.382, 21.228], [4.421, 6.787, 14.167], [3.675, 4.413, 17.194], [10.312, 4.63, 21.596], [8.232, 2.902, 16.394], [10.309, 1.133, 21.596], [5.057, 4.632, 21.622], [6.23, 7.823, 17.838], [5.014, 2.885, 19.664], [6.19, 1.329, 18.097], [3.32, 9.997, 15.489], [1.872, 1.067, 15.725], [1.159, 7.991, 17.877], [2.296, 2.877, 19.85], [5.016, 6.256, 17.555], [1.181, 8.129, 20.126], [9.017, 9.883, 21.228], [6.865, 4.271, 15.68], [7.54, 6.384, 19.848], [1.022, 6.357, 15.868], [0.694, 2.666, 16.277], [7.871, 8.133, 21.662], [6.426, 4.634, 20.146], [10.266, 9.883, 19.64], [8.465, 4.585, 14.51], [5.129, 8.625, 14.133], [8.308, 8.362, 14.325], [9.02, 7.698, 13.098], [2.899, 1.466, 17.477], [5.734, 2.834, 11.078], [2.498, 7.838, 13.886], [6.013, 6.241, 15.541], [7.133, 2.296, 11.119], [4.61, 0.307, 11.424], [8.815, 4.682, 13.011]]}, "run_times": ["melt and quench of 2 cells with the learned potential PET-MAD, 64 runs (152 atoms): 2,042 to 4,110 s each on 4 vCPUs (AMD EPYC, Intel Xeon).", "r²SCAN relaxation, 128 runs (152 atoms): 95 to 919 s each on 16 vCPUs (AMD EPYC, Intel Xeon).", "HSE06 single point, 4 runs (152 atoms): 384 to 696 s each on 16 vCPUs (AMD EPYC, Intel Xeon)."]}